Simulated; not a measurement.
{"formula": "FrCrF4", "space_group": "P-62m", "property": "magnetic ordering temperature, exchange couplings and magnons", "method": {"name": "r²SCAN+U (U = 1 eV on Cr) fit to collinear orders' energies, with a classical Monte Carlo", "program": "The DFT code and UppASD 6.0.2", "known_error": "On oxides and fluorides with a U it was mostly too low, and came within a quarter of the measured ordering temperature for 7 of 9 in our first test but only 1 of 11 in a second, where it gave 0.1 to 2 times the measured one, and it was far too high for a ferromagnetic iodide."}, "notes": ["These values belong to the calculated collinear order, which may well not be the real one, and another order would have others.", "The couplings are from the energies of collinear orders, with the relaxed crystal held. 11 runs were made, in cells of up to 36 atoms. The k-meshes have 16 to 54 points.", "The model leaves out anisotropy, which can hold a collinear order against a small gain.", "The Curie–Weiss temperature is much rougher than an ordering temperature, and can have the wrong sign where couplings compete.", "A coupling's neighbours are the number of such pairs that an atom of its first site has, on average.", "With the same couplings, quantum spins S would have mean-field and Curie–Weiss temperatures (S + 1)/S times as large as these classical ones.", "With a U the couplings and magnons may still be too strong. Classical spins order too low, which can hide that in the temperature.", "The values leave out spin–orbit coupling.", "The remaining notes are on the crystal's structure and ground state.", "Nearly all the compounds of Fr from which the hull is built are copies of like elements' compounds, so a missing competing phase is likelier than usual.", "In our tests on five chlorides and bromides, the gap in r²SCAN with a U was up to 1.5 eV too narrow. We have tested no fluoride, whose gap may be several eV too narrow.", "r²SCAN+U can choose the wrong magnetic order, or give one to a crystal that really has none."], "caution": "Some of these results are doubtful; see the notes after them.", "structure": {"cell": {"a": 9.781, "c": 3.899}, "sites": [["Fr", "3f", 0.4278, 0, 0], ["Cr", "3g", 0.7784, 0, 0.5], ["F", "3f", 0.782, 0, 0], ["F", "3g", 0.1642, 0, 0.5], ["F", "6k", 0.1586, 0.7265, 0.5]], "relaxed_in": "r²SCAN+U (U = 1 eV on Cr)", "starting_structure": "a guess, made by putting other elements into another crystal's structure, with its cell estimated from like compounds, by learned potentials and a fit to DFT's volumes"}, "values": {"neel_temperature_K": null, "mean_field_temperature_K": null, "curie_weiss_temperature_K": -76, "model_keeps_the_order": false, "magnon_bandwidth_meV": null, "mean_spins_with_what_they_induce_μB": {"Cr": 3.0}, "chief_couplings": [{"pair": "Cr–Cr", "distance_Å": 3.75, "neighbours": 2, "spins": "67% opposed", "J_meV": -3.59}, {"pair": "Cr–Cr", "distance_Å": 3.9, "neighbours": 2, "spins": "opposed", "J_meV": -6.19}, {"pair": "Cr–Cr", "distance_Å": 5.41, "neighbours": 4, "spins": "33% opposed", "J_meV": -0.02}]}, "ground_state": {"method": "r²SCAN+U", "program": "dft", "energy_above_hull_meV_per_atom": 0, "magnetic_order": "antiferromagnetic"}, "notes_on_the_results": {"notes": ["They are fitted to E = −Σ J e·e over pairs of unit vectors, so a positive J favours parallel spins. There are 4 couplings, out to 6.8 Å, which take in those of longer bonds. Of the couplings, 1 is too small to tell from none, and taken as none. The fit misses the energies by 0.00 meV per spin, where those energies span 17 meV per spin.", "All of one atom's couplings add up to: Cr +14.7 meV. In such a sum each counts as positive where it favours this order. In the model, parallel spins lie 17 meV per spin above this order, with the structure held.", "Cooled in UppASD, the model ends in a spiral or canted state, 0.59 meV per spin below this order. That gain is 7.4% of the cooled state's energy. In that state the Cr–Cr pairs at 3.75 Å that are parallel in this order have a mean cosine of −0.50, and the Cr–Cr pairs at 3.75 Å that are opposed in this order have a mean cosine of −0.50.", "In a classical Monte Carlo (UppASD) the cooled state orders at 2.5 K, against 62 K in mean field. Since that state isn't the collinear order that was calculated, neither of its temperatures is given as a value. Its couplings of over a twentieth of the strongest join the spins only into chains. The Monte Carlo's figure then rests on what little holds the order together, and on the shape of the sample that was simulated, so it isn't given as a value. Whether and where the real crystal orders would also depend on quantum fluctuations and on the anisotropy, which is left out."]}, "run_times": {"this_property": ["r²SCAN+U single point, 9 runs (36 atoms, spin-polarised): from 52 s (3×3×3 k-mesh) to 96 s (16 k-points) on 16 vCPUs (Intel Xeon), summing to 11 min.", "r²SCAN+U single point, 2 runs (18 atoms, 54 k-points, spin-polarised): 2.1 to 2.2 min each on 4 vCPUs (Intel Xeon).", "UppASD, classical Heisenberg Monte Carlo temperature scan with the model's ground state (6 spins and 24 couplings per cell, supercells of some thousands of spins): 1.7 min on 16 vCPUs (Intel Xeon).", "Together these used 3.6 vCPU-hours."]}}